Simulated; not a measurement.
{"formula": "C6H4CuN4O2", "space_group": "P2_12_12_1", "property": "band gap", "method": {"name": "HSE06, without phonons or spin–orbit coupling", "program": "dft", "known_error": "In our tests on nine magnetic oxides of copper, HSE06's gap was always wider than the measured one, by 1.4 eV on average."}, "notes": ["Excitations within a partly filled d shell can absorb light far below this gap.", "The remaining notes are on the crystal's structure and ground state.", "r²SCAN makes azides too stable beside N₂. So an azide can seem stable though the real one would release energy by giving off N₂.", "r²SCAN+rVV10 can choose the wrong magnetic order, or give one to a crystal that really has none."], "caution": "The crystal's structure or ground state is in some doubt; see the notes after the results.", "structure": {"cell": {"a": 6.194, "b": 9.421, "c": 12.386}, "sites": [["Cu", "4a", 0.1851, 0.199, 0.4876], ["C", "4a", 0.0083, 0.5447, 0.489], ["C", "4a", 0.052, 0.6114, 0.702], ["C", "4a", 0.065, 0.6465, 0.8196], ["C", "4a", 0.1061, 0.0189, 0.8354], ["C", "4a", 0.1698, 0.6386, 0.5192], ["C", "4a", 0.1949, 0.6705, 0.6278], ["O", "4a", 0.0945, 0.1111, 0.6229], ["O", "4a", 0.2327, 0.7109, 0.8501], ["N", "4a", 0.1121, 0.6785, 0.0731], ["N", "4a", 0.1326, 0.6703, 0.1697], ["N", "4a", 0.1253, 0.984, 0.9395], ["N", "4a", 0.1549, 0.6596, 0.2611], ["H", "4a", -0.0134, 0.5141, 0.4054], ["H", "4a", 0.2177, 0.9696, 0.7795], ["H", "4a", 0.177, 0.2602, 0.1556], ["H", "4a", 0.2248, 0.3171, 0.9582]], "relaxed_in": "r²SCAN+rVV10", "starting_structure": "a measured one from the Crystallography Open Database"}, "values": {"band_gap_eV": 3.06, "gap_type": "direct", "valence_top_at": "Γ", "conduction_bottom_at": "Γ", "least_direct_gap_eV": 3.06, "sizes_of_the_largest_moments_within_atomic_spheres_μB": {"Cu": 0.73}}, "ground_state": {"method": "r²SCAN+rVV10", "program": "dft", "energy_above_hull_meV_per_atom": 315, "band_gap_eV": 1.15, "magnetic_order": "ferromagnetic", "kind_of_order_is_decided_in_this_method": false}, "notes_on_the_results": {"notes": ["Both edges belong to the minority spin.", "The remaining notes are on the crystal's structure and ground state.", "Its volume ends 6% smaller than in the measured structure from which it began.", "The magnetic order is undecided, since the lowest states are too close to rank with confidence."]}, "run_times": {"this_property": ["HSE06 single point with band energies (68 atoms, 18 k-points, bands at 6 k-points, spin-polarised): 98 s on 32 vCPUs (AMD EPYC)."]}}